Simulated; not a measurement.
{"series": "The size of Pd on a site of Ti in metals", "what_changes": "the host", "about": "These values are gathered from the members' own records, and the series may have further members that aren't given here. A pair of members is compared in the methods that have both. The methods disagree on it if two put it in opposite orders, each by more than any stated margin, and it's otherwise too close to tell if one is within that margin. Signs are counted likewise. A percentage is null where the mean size is within the margin. Agreement between methods doesn't show that they're right.", "quantities": [{"quantity": "the relaxation volume, in Å³", "methods_and_checks": ["Plane-wave PAW DFT, from supercells' stresses, with each method on its own lattice. On about 4×4×4 k-points the main method (PBEsol, or RPBE in Fe, Co and Ni) missed 63 measured volumes of solutes and vacancies in elemental metals by just over 25% of their mean size on average, with every clear sign right, which narrowly fails a mark that was set beforehand. It was worst in iron and for both vacancies that were checked, whose contractions came out about twice the measured ones. No compound was checked. The series' departures from straight lines depend on the k-mesh, and are unsure."], "members": [{"member": "C54 TiSi2", "PBEsol": -0.9, "r²SCAN": -0.5, "RPBE": -0.1}, {"member": "rock-salt TiC", "PBEsol": 0.9, "r²SCAN": 0.9, "RPBE": 1.2}, {"member": "rock-salt TiN", "PBEsol": 4.9, "r²SCAN": 5.1, "RPBE": 5.6}], "agreement": {"margin": 0.7, "all methods": {"on_each_member's_sign": {"agree": 2, "disagree": 0, "too_close_to_tell": 1}, "on_each_pair's_order": {"agree": 3, "disagree": 0}}, "r²SCAN against PBEsol": {"on_each_member's_sign": {"agree": 2, "disagree": 0, "too_close_to_tell": 1}, "on_each_pair's_order": {"agree": 3, "disagree": 0}, "mean_difference": 0.2, "mean_absolute_difference_as_percent_of_the_mean_size": 9.0, "mean_absolute_difference_in_changes_between_members_as_percent_of_their_mean_size": 6.9}, "RPBE against PBEsol": {"on_each_member's_sign": {"agree": 2, "disagree": 0, "too_close_to_tell": 1}, "on_each_pair's_order": {"agree": 3, "disagree": 0}, "mean_difference": 0.6, "mean_absolute_difference_as_percent_of_the_mean_size": 26.9, "mean_absolute_difference_in_changes_between_members_as_percent_of_their_mean_size": 8.6}}}]}